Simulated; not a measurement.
{"formula": "NiTeF2", "space_group": "R-3m", "property": "magnetocrystalline anisotropy and orbital moments", "method": {"name": "r²SCAN with spin–orbit coupling, by second variation with a local stand-in for r²SCAN's exchange–correlation kernel in the spins' response", "program": "dft", "known_error": "On 20 ferromagnetic metals in our tests, given their measured structures and orders, it had the measured easy direction for 15 and the anisotropy constant within a factor of two for 10, but another order can reverse its sign."}, "notes": ["These values belong to the calculated collinear order, which may well not be the real one, and another order would have others.", "The finest k-mesh has 5,400 points, with 53 empty bands and a smearing of 0.1 eV.", "The remaining notes are on the crystal's structure and ground state.", "r²SCAN+U+rVV10 can choose the wrong magnetic order, or give one to a crystal that really has none."], "caution": "The crystal's structure or ground state is in some doubt; see the notes after the results.", "structure": {"cell": {"a": 3.098, "c": 26.896}, "sites": [["Ni", "3a", 0, 0, 0], ["Te", "3b", 0, 0, 0.5], ["F", "6c", 0, 0, 0.3687]], "relaxed_in": "r²SCAN+U+rVV10 (U = 2.4 eV on Ni)", "starting_structure": "a calculated one from the Alexandria database"}, "values": {"anisotropy_constant_MJ_per_m3": null}, "ground_state": {"method": "r²SCAN+U+rVV10", "program": "dft", "energy_above_hull_meV_per_atom": 240, "magnetic_order": "ferromagnetic", "kind_of_order_is_decided_in_this_method": false}, "notes_on_the_results": {"notes": ["None of the figures below is given as a value, since it is an oxide or a halide that comes out as a metal, which is often false and then spoils the anisotropy.", "Spin–orbit coupling is added to the collinear state by second variation. In r²SCAN the spin moments within atomic spheres are Ni 1.72, Te −0.05, F 0.11 μB. This calculation leaves out the U, so its moments and gap differ from the ground state's. The net spin moment gives μ₀M = 0.30 T.", "The spins come out lying in the plane at right angles to c. Along c they cost 0.095 meV per magnetic atom more, so K = −0.205 MJ/m³, to within about 0.073 from the k-points and their smearing.", "Orbital moments within atomic spheres, in second variation, with the spins along c and then along a, and positive where parallel to the atom's spin: Ni 0.089 and 0.081; Te 0.000 and 0.010 μB.", "The remaining notes are on the crystal's structure and ground state.", "The magnetic order is undecided, since the lowest states are too close to rank with confidence.", "The crystal comes out as a metal with its U, which suits insulators: a U favours moments, and an order of charges or orbitals that would open a gap can be missed."]}, "run_times": {"this_property": ["r²SCAN single point with force-theorem magnetic anisotropy (4 atoms, 675 k-points, spin-polarised): 29 s on 4 vCPUs (AMD EPYC).", "r²SCAN single point with force-theorem magnetic anisotropy (4 atoms, 675 k-points, 5,400-point k-mesh for the non-self-consistent bands, spin-polarised): 35 s on 16 vCPUs (AMD EPYC).", "pymatgen, Ewald sums of magnetic dipoles: 1 s on 4 vCPUs (Intel Xeon).", "Together these used 11 vCPU-minutes."]}}